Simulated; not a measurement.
{"formula": "InGaTeSe", "space_group": "P3m1", "property": "second-order optical susceptibility", "method": {"name": "r²SCAN perturbation theory to third order, for the electrons at low frequency with the ions held, on the structure from r²SCAN+rVV10", "program": "The DFT code, with our own scripts for the figures over directions", "known_error": "The error of these figures isn't known, since our tests against measurement counted no such run."}, "notes": ["The response has local fields but no excitons, and keeps r²SCAN's own gap, which is about 0.9 eV on its k-mesh, though a mesh can miss the band edges.", "The values leave out spin–orbit coupling."], "caution": "Some of these results are doubtful; see the notes after them.", "values": {"powder_d_pm_per_V": null, "largest_d_with_pump_and_harmonic_polarised_alike_pm_per_V": null}, "structure": {"cell": {"a": 4.052, "c": 8.402}, "sites": [["In", "1a", 0, 0, 0], ["Ga", "1a", 0, 0, 0.3099], ["Te", "1b", "1/3", "2/3", 0.8202], ["Se", "1c", "2/3", "1/3", 0.4328]], "relaxed_in": "r²SCAN+rVV10", "starting_structure": "a calculated one from the Alexandria database"}, "ground_state": {"method": "r²SCAN+rVV10", "program": "dft", "energy_above_hull_meV_per_atom": 97, "magnetic_order": "none"}, "notes_on_the_results": {"notes": ["This run failed a check, so its figures are only in these notes, as calculated, and aren't given as values. In r²SCAN+rVV10 the least direct gap is only 0.38 eV, under our limit of 0.7 eV, below which a response of third order depends strongly on the gap, and may not be converged.", "d = χ⁽²⁾/2 in pm/V, with x along a and z along c: d₃₃ = −1003, d₃₁ = −498, d₂₂ = +120, and symmetry gives the rest.", "Kurtz and Perry's root mean square over orientations, as for a powder, is 743 pm/V. With the pump and its harmonic polarised alike, d reaches 1003 pm/V, along c.", "The electrons' refractive index at low frequency is 3.019 for light polarised across c and 3.102 along it. Miller's ratio, the powder's d over the cube of the mean susceptibility of 8.28, is 1.307 pm/V. The run bounds its own numerical error at 1.75 pm/V in an entry of d.", "The remaining notes are on the crystal's structure and ground state.", "In r²SCAN+rVV10, a gap as narrow as this crystal's is often half the real one, or less."]}, "run_times": {"this_property": ["r²SCAN DFPT Raman tensors and χ⁽²⁾ with their ground state (4 atoms, 108 k-points, 1,352-point k-mesh for the density and further k-points of its own for the field's response): 4.4 min on 16 vCPUs (Intel Xeon)."]}}